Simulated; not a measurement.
{"formula": "Bi3SbS6", "space_group": "P2_1/m", "property": "phonon spectrum", "method": {"name": "harmonic phonons by finite displacements in r²SCAN+rVV10", "program": "The DFT code for the forces and phonopy 4.13 for the interpolation, with our own scripts for the force constants and sums", "known_error": "In our tests of r²SCAN on insulators without moments, the highest optical frequency at Γ, without any longitudinal shift, was typically 1.3% from the measured one (91 crystals) and the entropy at 298 K 1.2% (62), with nine in ten within about 6 and 4%, but one soft polar mode was 30% too low."}, "notes": ["The force constants are from frozen waves at 8 distinct wavevectors, on a superlattice that is at least 7 Å across.", "The LO–TO splitting is from Born charges and ε∞ found by perturbation theory with r²SCAN.", "The optical frequencies at Γ are without the shift of the longitudinal modes.", "The sums over the modes are given whether or not the crystal survives to each temperature, and leave out anharmonicity and thermal expansion.", "An instability between the calculated wavevectors could be missed, as could a weak one to a uniform strain.", "The Debye temperature is that of a Debye spectrum with the same mean frequency, and can lie far from the usual one, which rests on the sound waves.", "The dispersion's lines are in the reciprocal axes of the conventional cell, and run from Γ up to the wave that doubles the primitive cell. A point with * is interpolated, which is least sure for the lowest branches, and can make a real mode imaginary. At ζ = 0 the longitudinal modes have their shift for that direction. On a superlattice under 10 Å across, a low mode with * can be off by half or more, as one was in our test of HfVGe. Here the interpolation may well make the lowest modes too soft.", "A negative frequency is an imaginary one.", "Wavevectors q are in the reciprocal axes of the conventional cell.", "The vibrations are calculated without spin–orbit coupling, which can shift them with such heavy atoms.", "The remaining notes are on the crystal's structure and ground state.", "Without spin–orbit coupling, the gap in r²SCAN+rVV10 of a compound of Pb, Bi or Po can be far wider than the real one, as it is in PbTe and Bi₂Te₃.", "With spin–orbit coupling a gap in r²SCAN+rVV10 is usually too narrow, so it needn't be nearer the real one than the gap without."], "caution": "Some of these results are doubtful; see the notes after them.", "structure": {"cell": {"a": 11.704, "b": 3.963, "c": 11.736, "beta": 107.53}, "sites": [["Bi", "2e", 0.0379, 0.25, 0.335], ["Bi", "2e", 0.4245, 0.25, 0.8485], ["Bi", "2e", 0.6555, 0.25, 0.571], ["Sb", "2e", 0.8138, 0.25, 0.0152], ["S", "2e", 0.0436, 0.25, 0.8898], ["S", "2e", 0.2293, 0.25, 0.2636], ["S", "2e", 0.3933, 0.25, 0.0678], ["S", "2e", 0.4298, 0.25, 0.6042], ["S", "2e", 0.7494, 0.25, 0.2005], ["S", "2e", 0.8746, 0.25, 0.5114]], "relaxed_in": "r²SCAN+rVV10", "starting_structure": "a calculated one from the Alexandria database"}, "values": {"has_imaginary_modes": null, "highest_frequency_cm-1": 312, "optical_frequencies_at_gamma_cm-1": [15, 28, 32, 36, 39, 40, 43, 46, 47, 47, 50, 52, 53, 58, 73, 85, 89, 94, 94, 95, 100, 110, 115, 127, 134, 135, 141, 152, 163, 181, 184, 186, 191, 196, 197, 201, 207, 213, 214, 216, 220, 224, 229, 231, 244, 244, 248, 249, 255, 261, 266, 270, 278, 280, 285, 301, 304], "highest_longitudinal_frequency_at_gamma_cm-1": 312, "frequencies_at_zone_boundary_cm-1": {"q = (0, 0, 1/2)": [8, 10, 23, 24, 31, 32, 34, 37, 37, 44, 46, 46, 48, 50, 51, 52, 58, 82, 83, 83, 84, 96, 98, 104, 107, 122, 127, 132, 135, 146, 152, 164, 185, 185, 187, 187, 196, 201, 206, 210, 210, 212, 218, 222, 228, 230, 241, 242, 248, 249, 253, 255, 262, 267, 277, 279, 282, 286, 301, 308], "q = (1/2, 0, 0)": [19, 20, 20, 22, 25, 30, 33, 38, 41, 42, 42, 49, 50, 52, 52, 57, 61, 72, 73, 84, 91, 97, 102, 109, 110, 110, 128, 133, 135, 156, 169, 172, 182, 182, 187, 192, 194, 202, 203, 210, 214, 219, 219, 224, 227, 236, 239, 244, 246, 251, 251, 252, 266, 270, 275, 279, 281, 284, 302, 305], "q = (1/2, 0, 1/2)": [20, 20, 21, 24, 28, 33, 34, 37, 38, 42, 45, 46, 48, 51, 52, 53, 68, 74, 76, 81, 95, 98, 104, 107, 109, 114, 126, 132, 132, 156, 162, 176, 179, 185, 186, 186, 196, 201, 208, 208, 211, 216, 219, 221, 225, 225, 235, 243, 249, 253, 258, 258, 262, 266, 275, 278, 283, 286, 302, 308], "q = (0, 1/2, 0)": [39, 39, 43, 43, 46, 46, 50, 50, 54, 54, 57, 57, 70, 70, 78, 78, 85, 85, 94, 94, 106, 106, 116, 116, 130, 130, 132, 132, 141, 141, 155, 155, 164, 164, 180, 180, 201, 201, 208, 208, 215, 215, 218, 218, 226, 226, 231, 231, 239, 239, 246, 246, 247, 247, 263, 263, 276, 276, 291, 291], "q = (0, 1/2, 1/2)": [40, 40, 44, 44, 46, 46, 50, 50, 54, 54, 59, 59, 66, 66, 76, 76, 85, 85, 97, 97, 104, 104, 118, 118, 128, 128, 138, 138, 140, 140, 155, 155, 170, 170, 177, 177, 198, 198, 206, 206, 216, 216, 220, 220, 225, 225, 230, 230, 238, 238, 244, 244, 246, 246, 265, 265, 276, 276, 291, 291], "q = (1/2, 1/2, 0)": [40, 40, 44, 44, 47, 47, 52, 52, 53, 53, 61, 61, 66, 66, 77, 77, 84, 84, 97, 97, 106, 106, 117, 117, 121, 121, 130, 130, 144, 144, 152, 152, 173, 173, 183, 183, 200, 200, 206, 206, 211, 211, 218, 218, 226, 226, 234, 234, 238, 238, 242, 242, 248, 248, 264, 264, 277, 277, 290, 290], "q = (1/2, 1/2, 1/2)": [40, 40, 42, 42, 47, 47, 51, 51, 55, 55, 58, 58, 67, 67, 78, 78, 85, 85, 94, 94, 105, 105, 120, 120, 124, 124, 126, 126, 142, 142, 154, 154, 176, 176, 186, 186, 198, 198, 206, 206, 211, 211, 216, 216, 225, 225, 234, 234, 237, 237, 239, 239, 251, 251, 264, 264, 277, 277, 291, 291]}, "dispersion_cm-1": {"(ζ, 0, 0)": {"ζ = 0": [0, 0, 0, 15, 28, 32, 37, 39, 40, 43, 46, 47, 47, 50, 52, 53, 61, 76, 85, 89, 94, 95, 95, 102, 110, 115, 127, 135, 136, 152, 163, 178, 181, 186, 191, 191, 196, 201, 207, 213, 214, 216, 220, 224, 229, 231, 240, 244, 247, 248, 253, 255, 266, 270, 275, 278, 280, 285, 301, 307], "ζ = 1/4*": [10, 13, 18, 22, 28, 28, 33, 34, 41, 45, 45, 47, 49, 50, 52, 53, 65, 76, 79, 84, 91, 96, 99, 106, 109, 117, 127, 131, 133, 161, 161, 177, 182, 183, 190, 191, 194, 201, 207, 209, 214, 219, 222, 222, 228, 234, 241, 242, 247, 250, 252, 254, 266, 270, 276, 278, 280, 285, 301, 306], "ζ = 1/2": [19, 20, 20, 22, 25, 30, 33, 38, 41, 42, 42, 49, 50, 52, 52, 57, 61, 72, 73, 84, 91, 97, 102, 109, 110, 110, 128, 133, 135, 156, 169, 172, 182, 182, 187, 192, 194, 202, 203, 210, 214, 219, 219, 224, 227, 236, 239, 244, 246, 251, 251, 252, 266, 270, 275, 279, 281, 284, 302, 305]}, "(0, ζ, 0)": {"ζ = 0": [0, 0, 0, 17, 28, 32, 36, 39, 40, 44, 46, 47, 50, 50, 52, 53, 58, 73, 85, 89, 94, 95, 100, 110, 115, 123, 134, 135, 141, 152, 163, 176, 184, 186, 191, 196, 197, 200, 207, 213, 214, 215, 220, 224, 229, 231, 244, 245, 248, 249, 255, 261, 262, 266, 270, 278, 280, 285, 301, 304], "ζ = 1/4*": [-7, 33, 34, 36, 41, 44, 45, 52, 55, 59, 65, 68, 69, 72, 75, 76, 81, 84, 87, 94, 95, 97, 100, 106, 139, 145, 152, 153, 168, 171, 175, 178, 183, 185, 187, 192, 192, 195, 201, 201, 209, 211, 216, 221, 222, 227, 232, 235, 237, 238, 241, 241, 252, 256, 261, 264, 275, 275, 292, 294], "ζ = 1/2": [39, 39, 43, 43, 46, 46, 50, 50, 54, 54, 57, 57, 70, 70, 78, 78, 85, 85, 94, 94, 106, 106, 116, 116, 130, 130, 132, 132, 141, 141, 155, 155, 164, 164, 180, 180, 201, 201, 208, 208, 215, 215, 218, 218, 226, 226, 231, 231, 239, 239, 246, 246, 247, 247, 263, 263, 276, 276, 291, 291]}, "(0, 0, ζ)": {"ζ = 0": [0, 0, 0, 15, 28, 32, 39, 39, 40, 43, 46, 47, 47, 50, 52, 53, 59, 79, 85, 89, 94, 94, 95, 101, 110, 115, 127, 134, 135, 145, 152, 163, 181, 186, 191, 196, 197, 201, 207, 208, 213, 216, 220, 221, 224, 229, 240, 244, 248, 249, 250, 255, 264, 266, 278, 280, 282, 285, 301, 307], "ζ = 1/4*": [5, 11, 13, 20, 29, 31, 36, 37, 41, 44, 45, 46, 47, 51, 52, 54, 57, 80, 84, 87, 89, 93, 99, 102, 108, 119, 127, 133, 135, 146, 152, 164, 182, 184, 190, 191, 198, 201, 207, 209, 211, 215, 218, 221, 228, 228, 240, 243, 248, 249, 252, 254, 263, 267, 278, 279, 282, 285, 301, 308], "ζ = 1/2": [8, 10, 23, 24, 31, 32, 34, 37, 37, 44, 46, 46, 48, 50, 51, 52, 58, 82, 83, 83, 84, 96, 98, 104, 107, 122, 127, 132, 135, 146, 152, 164, 185, 185, 187, 187, 196, 201, 206, 210, 210, 212, 218, 222, 228, 230, 241, 242, 248, 249, 253, 255, 262, 267, 277, 279, 282, 286, 301, 308]}}, "density_of_states": {"bin_width_cm-1": 20, "percent_of_modes": [1, 6, 12, 9, 7, 5, 5, 5, 5, 9, 10, 9, 7, 7, 3, 1]}, "mean_frequency_cm-1": 153, "mean_frequency_by_element_cm-1": {"Bi": 75, "Sb": 94, "S": 202}, "debye_temperature_of_the_mean_frequency_K": 294, "widest_gap_cm-1": 0, "zero_point_energy_meV_per_atom": 28.5, "vibrational_free_energy_meV_per_atom": {"50 K": 27, "100 K": 21, "200 K": -2, "298 K": -37, "600 K": -187, "1000 K": -444}, "vibrational_entropy_J_per_K_mol_atoms": {"50 K": 6.8, "100 K": 15.7, "200 K": 29.3, "298 K": 38.4, "600 K": 55.3, "1000 K": 68.0}, "isochoric_heat_capacity_J_per_K_mol_atoms": {"50 K": 9.2, "100 K": 16.6, "200 K": 22.1, "298 K": 23.6, "600 K": 24.6, "1000 K": 24.8}, "isochoric_specific_heat_at_298_K_J_per_g_K": 0.25, "mean_on_site_force_constant_N_per_m": {"Bi": 101, "Sb": 95, "S": 84}, "rms_displacement_along_one_axis_at_298_K_Å": null, "rms_displacement_along_one_axis_at_0_K_Å": null, "rms_displacement_by_axis_at_298_K_Å": null}, "ground_state": {"method": "r²SCAN+rVV10", "program": "dft", "energy_above_hull_meV_per_atom": 32, "magnetic_order": "none"}, "notes_on_the_results": {"notes": ["No mode is imaginary at the wavevectors that were calculated. Between them the interpolation dips to 16i cm⁻¹ in a few modes, which is probably its own error. Calculated directly at q = (0, 1/5, 0), where it gave 15i, the lowest mode is 17 cm⁻¹.", "The zone's boundary is listed only where a wave doubles the cell. The softest mode there has 53% of its kinetic energy on Bi, 25% on S and 22% on Sb, and moves the atoms mostly along b.", "The spectrum has no gap wider than 6 cm⁻¹.", "The displacements are unsettled and may be far off, and the sums at 50 to 200 K are less sure than the rest, since they rest on the longest waves, which the interpolation makes too soft.", "A mode at Γ or on the zone's boundary is too soft, beside the calculation's noise, to be sure of its frequency or that it's real."]}, "run_times": {"this_property": ["r²SCAN+rVV10 single point, 177 runs: from 15 s (20 atoms, 64 k-points) to 4.1 min (100 atoms, 12 k-points) on 16 vCPUs (AMD EPYC), summing to 3.4 h.", "r²SCAN DFPT permittivity and Born charges with their ground state (20 atoms, 48 k-points, further k-points of its own for the field's response): 11 min on 4 vCPUs (Intel Xeon 6975P-C).", "phonopy, phonon spectrum and thermal properties from given force constants (20 atoms): 14 s on 4 vCPUs (Intel Xeon).", "phonopy, phonon density of states from given force constants (20 atoms): 4 s on 4 vCPUs (Intel Xeon).", "phonopy, phonon dispersion from given force constants (20 atoms): 1 s on 4 vCPUs (Intel Xeon).", "Together these used 55 vCPU-hours."]}}